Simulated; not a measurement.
{"material": "amorphous Bi₅₃Hf₂₄Pb₁₄Ti₉ oxide", "family": "optical oxide films and glasses", "design": {"base": "Bi", "second": "Pb", "second_percent": 14, "third": "Hf", "third_percent": 24, "fourth": "Ti", "fourth_percent": 9}, "nominal_atomic_percent": {"Bi": 20.42, "Hf": 9.25, "O": 61.46, "Pb": 5.39, "Ti": 3.47}, "method": "One cell of this glass, which learned potentials quenched from the melt and DFT then relaxed. One cell's values scatter about the glass's. Springs kept the hot anions from pairing. So fast a quench leaves more disorder than a real glass has, and the composition may really crystallise or unmix. VASP then calculated the cells in r²SCAN+rVV10 at one k-point, without spin. A cell counts as relaxed if no force is over 0.15 eV/Å. A learned potential proposes how the ions follow a strain or a field, and directions in which it slides are pinned. That can leave one cell's modulus a fifth too high. The moduli are Voigt's averages, an upper bound. Neighbours are counted within 1.32 times the cation's usual distance to its three nearest anions, and their means are over the cations. The mean bond length averages each kind of bond's median. The formation energy is from the elements' crystals and molecules, whose runs had their own cutoff and k-meshes, with no correction. The electrons' responses are plain r²SCAN's. The spectrum is of independent electrons on a finer mesh, with the empty bands raised by HSE06's shift. Tauc's line is fitted where α is 30,000 to 200,000 per cm, and no gap is given where it ends well below the cells' lowest transitions. The index is at 633 nm, from ε∞ in a finite field, with that spectrum's dispersion.", "check_against_measurements": {"summary": "Against measurements on dense films and bulk glasses of oxides and oxynitrides, this method's mean error, and its root-mean-square error in a change, were: density 1% low and 5% (45 cases); Young's modulus 18% low and 21% (29 cases); index 1% high and 3% (34 cases); dielectric constant κ 3% low and 37% (76 cases); Tauc gap 13% low and 23% (31 cases, and 1 with no value). Over amorphous materials of all sorts, they were 1% high and 2% for 50 bond lengths, and 1% high and 13% for 53 coordination numbers. No formation energy or thermal conductivity was compared.", "properties": {"density": {"bar": "met", "least_change_taken_as_resolved": "12%"}, "Young's modulus": {"bar": "missed, with an error in a change of 21% (23% among films), against a bar of 11% and 64% for predicting no change", "least_change_taken_as_resolved": "26%"}, "refractive index": {"bar": "missed, with an error in a change of 4.1% among films, against a bar of 3.5% and 19% for predicting no change", "least_change_taken_as_resolved": "7%"}, "dielectric constant κ": {"bar": "missed, with an error in a change of 37% (45% among films), against a bar of 15% and 90% for predicting no change", "least_change_taken_as_resolved": "57%"}, "Tauc gap": {"bar": "missed, with an error in a change of 23%, against a bar of 9% and 39% for predicting no change", "least_change_taken_as_resolved": "26%"}, "mean bond length": {"bar": "missed, with an error in a change of 2.7% among films, against a bar of 2% and 22% for predicting no change", "least_change_taken_as_resolved": "4%"}, "mean coordination number": {"bar": "missed, with an error in a change of 13% (15% among films), against a bar of 10% and 69% for predicting no change", "least_change_taken_as_resolved": "17%"}}}, "atoms_in_the_cell": {"Bi": 20, "Hf": 9, "O": 60, "Pb": 6, "Ti": 3}, "density_g_per_cm3": 8.269, "youngs_modulus_gpa": 53.664, "mean_coordination": 5.289, "mean_bond_length_angstrom": 2.221, "formation_energy_ev_per_atom": -2.117, "bulk_modulus_gpa": 43.508, "shear_modulus_gpa": 20.729, "failures": [], "structure_from_the_learned_potential": {"cubic_cell_side_angstrom": 12.095, "positions_angstrom": {"Bi": [[7.056, 4.545, 4.717], [5.522, 1.782, 3.01], [7.93, 4.824, 9.775], [7.891, 6.919, 1.575], [12.05, 11.649, 4.421], [7.59, 1.715, 7.25], [10.502, 2.679, 9.181], [1.208, 5.041, 8.304], [5.09, 4.113, 7.617], [1.957, 1.967, 9.33], [10.1, 6.11, 6.906], [12.021, 3.247, 5.212], [3.057, 10.74, 3.445], [3.5, 5.927, 4.421], [9.261, 9.547, 4.979], [12.027, 10.409, 11.704], [4.47, 7.781, 7.409], [0.528, 5.106, 11.753], [7.906, 9.854, 8.493], [8.802, 0.872, 3.348]], "Hf": [[8.318, 3.472, 1.308], [11.135, 8.799, 8.502], [10.539, 5.835, 3.5], [2.33, 10.841, 7.275], [6.28, 8.082, 10.754], [4.665, 8.473, 1.255], [11.262, 11.921, 7.633], [10.543, 9.011, 2.154], [4.735, 5.135, 1.299]], "O": [[5.788, 4.808, 9.578], [0.855, 0.01, 6.315], [4.877, 6.825, 2.447], [7.199, 4.004, 6.784], [10.27, 10.576, 0.592], [11.081, 4.326, 7.888], [5.249, 5.825, 5.567], [2.667, 6.596, 6.448], [0.521, 10.196, 8.074], [3.279, 9.354, 8.182], [7.895, 2.881, 3.39], [6.944, 11.835, 8.374], [0.09, 0.903, 9.122], [4.714, 9.945, 2.557], [1.989, 3.331, 4.645], [7.63, 9.674, 10.567], [9.412, 7.848, 9.181], [6.293, 8.237, 8.757], [11.692, 7.152, 2.415], [9.389, 5.035, 1.976], [1.578, 2.9, 7.523], [3.173, 0.204, 8.281], [3.203, 10.497, 5.528], [1.983, 6.118, 10.629], [3.317, 4.171, 9.175], [8.244, 2.69, 8.979], [7.923, 6.741, 11.175], [5.488, 2.684, 4.92], [3.704, 0.684, 3.631], [8.717, 1.479, 1.327], [2.16, 7.97, 3.659], [3.992, 6.973, 9.314], [10.232, 8.52, 6.673], [1.965, 5.827, 1.752], [9.089, 10.397, 2.8], [3.667, 4.287, 11.914], [11.583, 1.545, 4.042], [10.39, 11.385, 5.733], [10.081, 10.677, 8.655], [3.973, 4.096, 2.823], [11.175, 9.394, 4.099], [9.252, 5.171, 5.001], [5.076, 6.551, 11.811], [8.462, 3.787, 11.465], [10.822, 5.988, 10.912], [10.126, 1.483, 7.469], [5.559, 2.073, 8.072], [4.676, 9.172, 11.333], [12.024, 7.076, 8.036], [6.509, 4.296, 1.379], [11.816, 4.285, 3.361], [11.593, 6.232, 5.355], [0.352, 9.311, 1.359], [6.835, 0.21, 3.499], [0.623, 3.743, 10.1], [9.233, 7.626, 3.302], [6.719, 8.648, 0.801], [2.713, 8.301, 0.867], [9.527, 7.984, 0.661], [11.341, 8.735, 10.633]], "Pb": [[7.961, 10.823, 0.677], [1.813, 3.493, 2.37], [3.39, 1.813, 5.666], [2.653, 8.519, 10.426], [5.195, 0.403, 9.513], [0.879, 7.974, 5.77]], "Ti": [[1.459, 7.564, 2.061], [9.804, 7.441, 10.932], [3.901, 5.344, 10.443]]}}, "structure_relaxed_by_dft": {"cubic_cell_side_angstrom": 11.776, "positions_angstrom": {"Bi": [[6.628, 4.518, 4.503], [5.347, 1.736, 2.872], [7.619, 4.519, 9.304], [7.659, 6.726, 1.658], [0.16, 11.388, 4.293], [7.459, 1.614, 6.817], [10.335, 2.626, 9.256], [1.353, 5.435, 7.889], [4.774, 3.922, 7.213], [1.948, 1.9, 9.819], [9.624, 5.958, 6.228], [11.369, 3.098, 5.685], [3.34, 10.23, 3.778], [2.906, 5.439, 4.171], [9.056, 9.327, 4.801], [11.447, 10.681, 11.065], [4.285, 7.562, 6.991], [0.738, 5.106, 11.702], [7.614, 9.527, 8.066], [8.601, 0.863, 3.348]], "Hf": [[8.116, 3.347, 1.138], [10.842, 8.627, 8.318], [10.692, 5.642, 3.085], [2.411, 10.54, 7.516], [6.112, 7.786, 10.469], [4.501, 8.266, 1.42], [11.031, 0.03, 7.568], [10.288, 8.967, 1.913], [4.503, 4.951, 1.097]], "O": [[5.524, 4.071, 9.308], [1.05, 11.687, 6.266], [5.081, 6.484, 2.242], [6.982, 4.054, 6.578], [9.783, 10.517, 0.476], [10.8, 4.763, 7.481], [4.774, 5.531, 5.279], [2.287, 6.434, 6.136], [0.499, 10.244, 8.375], [3.067, 8.789, 8.304], [7.513, 2.871, 3.181], [6.88, 11.531, 7.984], [10.523, 0.5, 9.609], [5.046, 9.301, 3.076], [2.035, 3.467, 4.788], [7.327, 9.436, 10.141], [9.215, 7.474, 8.821], [5.934, 7.689, 8.487], [11.582, 7.169, 1.996], [9.245, 4.864, 1.829], [0.566, 1.776, 8.226], [3.237, 0.132, 8.618], [3.585, 10.141, 5.976], [2.045, 5.935, 10.057], [3.021, 3.431, 8.877], [7.923, 2.398, 8.7], [7.699, 6.457, 10.891], [5.297, 2.831, 4.705], [3.591, 0.736, 3.749], [8.471, 1.359, 1.268], [2.063, 8.05, 3.607], [3.797, 5.884, 8.246], [10.175, 8.157, 6.409], [2.706, 6.895, 1.107], [8.815, 10.282, 2.761], [3.205, 4.066, 11.516], [11.431, 1.679, 3.995], [10.263, 11.164, 5.596], [9.665, 10.332, 8.057], [3.636, 3.91, 2.546], [10.97, 9.264, 3.873], [9.849, 4.291, 4.632], [4.91, 6.031, 11.043], [8.481, 3.535, 10.976], [10.674, 5.851, 10.73], [10.054, 1.771, 6.999], [5.372, 1.795, 7.415], [4.388, 8.632, 11.102], [0.539, 7.337, 8.124], [6.245, 4.027, 1.043], [0.382, 4.486, 2.476], [11.409, 6.287, 4.94], [0.304, 9.569, 1.252], [6.621, 0.232, 3.645], [0.393, 3.261, 10.664], [9.131, 7.396, 3.304], [6.484, 8.41, 0.775], [2.843, 9.469, 1.505], [9.2, 7.844, 0.633], [10.847, 8.716, 10.385]], "Pb": [[7.573, 10.714, 0.561], [1.598, 2.628, 2.608], [3.199, 1.635, 5.763], [2.28, 8.294, 10.365], [5.417, 0.762, 9.352], [0.778, 8.127, 5.532]], "Ti": [[1.545, 8.135, 1.881], [9.531, 7.185, 10.641], [3.805, 4.94, 9.995]]}}, "run_times": ["melt and quench on the learned potential PET-MAD-S 1.6 (with VASP's single points, to correct its pressure), 6 runs (96 to 99 atoms): 6,926 to 16,903 s each on 4 vCPUs (AMD EPYC).", "r²SCAN+rVV10 relaxation in VASP, 6 runs (96 to 99 atoms): 633 to 4,868 s each on 16 vCPUs (AMD EPYC, Intel Xeon).", "r²SCAN response to a field in VASP, with no result, 2 runs: 12,154 to 19,365 s each on 16 vCPUs (AMD EPYC).", "r²SCAN+rVV10 elastic constants in VASP, 6 runs (96 to 99 atoms): 931 to 2,080 s each on 16 vCPUs (AMD EPYC, Intel Xeon).", "HSE06 levels in VASP, 4 runs (96 to 99 atoms): 199 to 614 s each on 16 vCPUs (AMD EPYC, Intel Xeon).", "r²SCAN optical spectrum in VASP, 4 runs (96 to 99 atoms): 620 to 1,226 s each on 16 vCPUs (AMD EPYC, Intel Xeon).", "r²SCAN response to a field in VASP, 2 runs (96 to 98 atoms): 974 to 4,680 s each on 16 vCPUs (AMD EPYC, Intel Xeon).", "r²SCAN response to a field in VASP (again, by damped steps, as the Born charges had missed their sum rule) (98 atoms): 1,230 s on 16 vCPUs (Intel Xeon).", "r²SCAN+rVV10 force constants in VASP (98 atoms): 874 s on 16 vCPUs (Intel Xeon).", "r²SCAN response to a field in VASP (again, by damped steps, as the Born charges had missed their sum rule), with no result: 4,794 s on 16 vCPUs (AMD EPYC)."]}